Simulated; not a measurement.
{"formula": "EuAl2S4", "space_group": "Cccm", "property": "infrared spectrum", "method": {"name": "r²SCAN, from the harmonic vibrations at Γ and the Born charges, with those charges from Berry phases, and with the electronic permittivity in HSE06", "program": "dft", "known_error": "In our tests of r²SCAN on 200 measured infrared and Raman lines of 41 crystals, half of the frequencies were within 1.6% and nine in ten within 7%, soft ones worst, but no intensity was compared with a measurement; none of those tests was on a magnet."}, "notes": ["In our tests HSE06's electronic permittivity was 5% below the measured one in MnO, but 20 and 51% above it in two compounds of Eu.", "By symmetry, the optical modes are 5Ag + 6B1g + 5B2g + 5B3g, seen in Raman spectra alone; 3B1u + 6B2u + 6B3u, seen in infrared spectra alone; and 3Au, seen in neither.", "Only a few kinds of bond are examined in naming a mode's motion, so it may also stretch others.", "The lines are at their harmonic, transverse frequencies. Stability away from Γ wasn't calculated. Intensities are areas, averaged over directions and for a mole of the formula as it's written. A relative one has the largest as 100, and is null where symmetry forbids the line. Brackets give the direction of the field that is absorbed. Only the main shares of the kinetic energy are given.", "The remaining notes are on the crystal's structure and ground state.", "r²SCAN can make the volume of a compound of divalent Eu 5% too small.", "r²SCAN puts europium's filled 4f states too high, so the real gap may be much wider than r²SCAN's.", "r²SCAN can choose the wrong magnetic order, or give one to a crystal that really has none."], "caution": "The crystal's structure or ground state is in some doubt; see the notes after the results.", "values": {"infrared_active_lines": 15, "strongest_line_cm-1": 396, "its_intensity_km_per_mol": 891, "total_intensity_km_per_mol": 2810, "highest_polar_longitudinal_frequency_cm-1": 517, "lines": [{"frequency_cm-1": 49, "symmetry": "B3g", "relative_intensity": null, "raman_active": true, "kinetic_energy": "Eu 96%"}, {"frequency_cm-1": 65, "symmetry": "B2g", "relative_intensity": null, "raman_active": true, "kinetic_energy": "Eu 91%"}, {"frequency_cm-1": 78, "symmetry": "B3u (∥ a)", "relative_intensity": 2, "raman_active": false, "kinetic_energy": "S 56%, Al 28%, Eu 16%"}, {"frequency_cm-1": 79, "symmetry": "B3u (∥ a)", "relative_intensity": 2, "raman_active": false, "kinetic_energy": "S 46%, Eu 37%, Al 17%"}, {"frequency_cm-1": 91, "symmetry": "B2u (∥ b)", "relative_intensity": 0, "raman_active": false, "kinetic_energy": "S 67%, Al 33%"}, {"frequency_cm-1": 103, "symmetry": "B1g", "relative_intensity": null, "raman_active": true, "kinetic_energy": "Eu 99%"}, {"frequency_cm-1": 104, "symmetry": "B2u (∥ b)", "relative_intensity": 9, "raman_active": false, "kinetic_energy": "Eu 54%, S 31%"}, {"frequency_cm-1": 111, "symmetry": "B1u (∥ c)", "relative_intensity": 8, "raman_active": false, "kinetic_energy": "Eu 53%, S 30%, Al 17%"}, {"frequency_cm-1": 116, "symmetry": "Au", "relative_intensity": null, "raman_active": false, "kinetic_energy": "S 61%, Al 39%"}, {"frequency_cm-1": 131, "symmetry": "B3g", "relative_intensity": null, "raman_active": true, "kinetic_energy": "S 79%, Al 20%"}, {"frequency_cm-1": 136, "symmetry": "B2g", "relative_intensity": null, "raman_active": true, "kinetic_energy": "S 89%"}, {"frequency_cm-1": 159, "symmetry": "B3g", "relative_intensity": null, "raman_active": true, "kinetic_energy": "S 88%"}, {"frequency_cm-1": 171, "symmetry": "B2g", "relative_intensity": null, "raman_active": true, "kinetic_energy": "S 77%, Al 22%"}, {"frequency_cm-1": 181, "symmetry": "B1g", "relative_intensity": null, "raman_active": true, "kinetic_energy": "Al 52%, S 48%"}, {"frequency_cm-1": 183, "symmetry": "B3g", "relative_intensity": null, "raman_active": true, "kinetic_energy": "S 86%"}, {"frequency_cm-1": 185, "symmetry": "Ag", "relative_intensity": null, "raman_active": true, "kinetic_energy": "Al 52%, S 48%"}, {"frequency_cm-1": 197, "symmetry": "B2g", "relative_intensity": null, "raman_active": true, "kinetic_energy": "S 75%, Al 24%"}, {"frequency_cm-1": 208, "symmetry": "Au", "relative_intensity": null, "raman_active": false, "kinetic_energy": "S 98%"}, {"frequency_cm-1": 210, "symmetry": "B3u (∥ a)", "relative_intensity": 1, "raman_active": false, "kinetic_energy": "S 90%"}, {"frequency_cm-1": 212, "symmetry": "B2u (∥ b)", "relative_intensity": 8, "raman_active": false, "kinetic_energy": "S 90%"}, {"frequency_cm-1": 216, "symmetry": "B1u (∥ c)", "relative_intensity": 10, "raman_active": false, "kinetic_energy": "S 91%"}, {"frequency_cm-1": 290, "symmetry": "B1g", "relative_intensity": null, "raman_active": true, "kinetic_energy": "S 73%, Al 27%"}, {"frequency_cm-1": 290, "symmetry": "Ag", "relative_intensity": null, "raman_active": true, "kinetic_energy": "S 69%, Al 31%"}, {"frequency_cm-1": 311, "symmetry": "B3u (∥ a)", "relative_intensity": 0, "raman_active": false, "kinetic_energy": "S 100%"}, {"frequency_cm-1": 320, "symmetry": "B2u (∥ b)", "relative_intensity": 0, "raman_active": false, "kinetic_energy": "S 99%"}, {"frequency_cm-1": 361, "symmetry": "B1g", "relative_intensity": null, "raman_active": true, "kinetic_energy": "S 75%, Al 25%", "motion": "stretches Al–S"}, {"frequency_cm-1": 362, "symmetry": "Ag", "relative_intensity": null, "raman_active": true, "kinetic_energy": "S 74%, Al 26%", "motion": "stretches Al–S"}, {"frequency_cm-1": 366, "symmetry": "B3g", "relative_intensity": null, "raman_active": true, "kinetic_energy": "Al 57%, S 43%", "motion": "stretches Al–S"}, {"frequency_cm-1": 376, "symmetry": "B2g", "relative_intensity": null, "raman_active": true, "kinetic_energy": "S 51%, Al 49%", "motion": "stretches Al–S"}, {"frequency_cm-1": 380, "symmetry": "Ag", "relative_intensity": null, "raman_active": true, "kinetic_energy": "S 77%, Al 23%", "motion": "stretches Al–S"}, {"frequency_cm-1": 382, "symmetry": "B1g", "relative_intensity": null, "raman_active": true, "kinetic_energy": "S 77%, Al 23%", "motion": "stretches Al–S"}, {"frequency_cm-1": 396, "symmetry": "B3u (∥ a)", "relative_intensity": 100, "raman_active": false, "kinetic_energy": "Al 66%, S 34%", "motion": "stretches Al–S"}, {"frequency_cm-1": 399, "symmetry": "B2u (∥ b)", "relative_intensity": 19, "raman_active": false, "kinetic_energy": "Al 63%, S 37%", "motion": "stretches Al–S"}, {"frequency_cm-1": 449, "symmetry": "B1u (∥ c)", "relative_intensity": 64, "raman_active": false, "kinetic_energy": "Al 60%, S 40%", "motion": "stretches Al–S"}, {"frequency_cm-1": 457, "symmetry": "B3u (∥ a)", "relative_intensity": 45, "raman_active": false, "kinetic_energy": "Al 64%, S 36%", "motion": "stretches Al–S"}, {"frequency_cm-1": 458, "symmetry": "B2u (∥ b)", "relative_intensity": 48, "raman_active": false, "kinetic_energy": "Al 63%, S 37%", "motion": "stretches Al–S"}, {"frequency_cm-1": 496, "symmetry": "Au", "relative_intensity": null, "raman_active": false, "kinetic_energy": "Al 59%, S 41%", "motion": "stretches Al–S"}, {"frequency_cm-1": 517, "symmetry": "Ag", "relative_intensity": null, "raman_active": true, "kinetic_energy": "Al 68%, S 32%", "motion": "stretches Al–S"}, {"frequency_cm-1": 521, "symmetry": "B1g", "relative_intensity": null, "raman_active": true, "kinetic_energy": "Al 73%, S 27%", "motion": "stretches Al–S"}]}, "structure": {"cell": {"a": 5.941, "b": 10.419, "c": 10.451}, "sites": [["Eu", "4a", 0, 0, 0.25], ["Al", "8l", 0.0011, 0.2611, 0], ["S", "8k", 0.25, 0.25, 0.1635], ["S", "8l", 0.2332, 0.9129, 0]], "relaxed_in": "r²SCAN", "starting_structure": "a calculated one from the Materials Project"}, "ground_state": {"method": "r²SCAN", "program": "dft", "energy_above_hull_meV_per_atom": 0, "magnetic_order": "ferromagnetic", "kind_of_order_is_decided_in_this_method": false}, "notes_on_the_results": {"notes": ["The Born charges, as means over directions and each element's atoms, are 2.48 for Eu, 2.47 for Al and −1.86 for S. A line's dipole needn't follow from the mean Born charges, since their principal values run from 1.93 to 2.79 for Eu, from 2.06 to 3.26 for Al and from −2.26 to −1.36 for S.", "The remaining notes are on the crystal's structure and ground state.", "The magnetic order is undecided, since the lowest states are too close to rank with confidence.", "The gap depends on the order: in r²SCAN and on the same k-points, another state, with opposed spins and no net moment, has a gap that is 0.10 eV wider."]}, "run_times": {"this_property": ["r²SCAN finite-difference Γ-point phonons with their ground state (14 atoms, 81 k-points, spin-polarised): 2.9 min on 16 vCPUs (AMD EPYC).", "r²SCAN single point with Berry-phase polarisation, 14 runs (14 atoms, 196 k-points, spin-polarised): 14 to 48 s each on 16 vCPUs (AMD EPYC), summing to 7.4 min.", "HSE06 single point (14 atoms, 32 k-points, spin-polarised): 37 s on 16 vCPUs (AMD EPYC).", "HSE06 DFPT permittivity and Born charges with their ground state (14 atoms, 32 k-points, further k-points of its own for the field's response, spin-polarised): 4.1 min on 32 vCPUs (AMD EPYC).", "Together these used 5.1 vCPU-hours."]}}